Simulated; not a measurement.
{"film": "amorphous In–Ga–Zn oxide (In:Ga:Zn = 1:1:2)", "defect": "one N in place of an O", "series": "N atoms in place of O in amorphous In–Ga–Zn oxide (In:Ga:Zn = 1:1:2), from site to site", "method": "Plane-wave PAW DFT in our DFT code, at the one k-point (¼, ¼, ¼) and at the film's own fixed lattice. r²SCAN found the structures, with the middle of a smooth cutoff at 330 eV in the searches and then at 540 eV. HSE06, DD-PBE0 and HISS are single points at those structures, at 510 eV. DD-PBE0 has 1/ε∞ = 0.28 of exact exchange, by the film's calculated ε∞, and HISS is a double range-separated hybrid. An even number of electrons was relaxed without spin, and then tested for a lower magnetic state in r²SCAN, but not in the hybrids. \"HSE06, relaxed\" is no single point, but has each structure converged again in HSE06. At each charge DFT relaxed starting structures about the site. Where a first round of those gave a form of the wanted sort, with an even number of electrons, a learned potential proposed more. The lowest form of that sort was taken, which needn't be the lowest in the cell. Where hops were searched, it then settled, step by step, into any lower minimum that it reaches with its charge kept, either over less than 0.2 eV or, if that minimum is no hop away, by a way no higher than its lowest hop. The film wasn't annealed about it. At −1 it's the ion N³⁻ at the chosen O's site, or within 2.5 Å of it. At 0 that N has one hole, and at +1 it's bonded to a neighbouring O, wherever the two then lie. A lone N with two holes, or one that is bonded to several O, wasn't searched. A single hole counts as trapped if two atoms have at least 0.45 of its spin in r²SCAN, by Hirshfeld's moments. r²SCAN tends to spread a hole, and to distort the film too little about it. It may find none where a hybrid would, and the hybrids' single points may bind one too weakly. That, or a missed form, would make the correlation energy U too low. A formation energy has the Fermi level at the same method's conduction edge, counts N from ½N₂ and O from ½O₂ at rest, and has Kumagai and Oba's correction for a charge's images. A level (q/q′) is the Fermi level at which those charges' lowest forms tie. Unless they say otherwise, levels are counted from the same method's conduction edge in the perfect cell, with its atoms at rest, so a positive one is in the band. The valence edge is that cell's highest filled level, and a level under it means that the holes would rather be in the band. Two charges' forms may lie at different places, and what is calculated from both then includes the energy of that move. The edges are from a 2×2×2 mesh through Γ. Electrons that spread over more than a quarter of the atoms are the band's, and give no value. Atoms' charges and spins, lengths and harmonic wavenumbers are r²SCAN's, the last with all but the defect's own atoms held. A free energy adds the ideal gases, those atoms' modes and an O₂'s spin states, less the chosen O's three modes for each O of the film that those atoms include or replace, and no other change in the film's vibrations or edges. To see whether the glass itself had relaxed, each of r²SCAN's forms was undone and relaxed, which can miss a gain. A form one hop away wasn't, and may include one. It's the end of a hop that was recorded, and others may end lower. In, Ga and Zn count as bonded to O, F or N within 2.65, 2.35 and 2.5 Å, and to Cl within 0.35 more. Two anions are bonded within 2.1 Å, or 2.3 with Cl. A metal's count of O leaves out an added O₂. Its bond to O is broken or made if it passes that length by 0.15 Å on both sides. Coordinates are in Å from the middle of the defect's anions, or from the O that has most of a lone hole, as are a form's distances to the chosen site and to other forms. The film's change leaves out any atom that is added or taken out, with its bonds.", "film's_making": "The film is modelled by 8 cubic, periodic and stoichiometric cells of 162 atoms, with no surface and no hydrogen of their own. A learned potential cooled each from a melt, at 30 K/ps from 1,900 to 700 K, at no pressure. Most compositions were cooled more slowly, but those like this one then tend to crystallise. r²SCAN relaxed the cells to zero pressure, though a cube keeps a shear stress of about 1 GPa, and aged them: it put a vacancy (neutral, and +2) or a proton at each O, or a hydride beside each metal atom, relaxed, undid that and relaxed again, and kept any form that was over 0.04 eV lower with no O–O or metal–metal bond. A wider search can still find lower ones. A sputtered or ALD film isn't made so, and its structure may differ.", "known_errors": "At 30 sites of ten such defects in three compositions, r²SCAN's search was repeated with up to twice the starts and other random shakes. Of their 55 forms, 51 kept their energy within 0.05 eV. The other four differed by 0.3 to 0.5 eV (20 to 35% of r²SCAN's mean gap), two each way, so a search can miss a lower form. In cells four times as large, relaxed again in r²SCAN at the lower cutoff and with no new search, 55 formation energies moved by 0.13 eV, and 39 levels by 0.12 (root mean squares; both about 9% of that gap). Those of charged added O, of two holes and of two trapped electrons moved by up to 0.5. At the same structures, 16 r²SCAN levels differed in VASP by 0.04 eV, and 47 formation energies by 0.08 (root mean squares; 3 and 6% of that gap). From each method's conduction edge, 27 two-electron levels of added O, and of N, F or Cl in an O's place, lay on average 0.60 eV higher in r²SCAN than in the RPA with G₀W₀'s edge, and 0.42 higher in HSE06 (20 and 14% of G₀W₀'s gap). DD-PBE0's and HISS's differed from the RPA's by 2 and 4% of it (root mean squares).", "lab_check": "No energy or level of this defect in an amorphous film was compared with a measurement, so those and their trends with composition are unchecked. In crystals, the enthalpies of making Zn₃N₂, GaN and InN from their metals' oxides and N₂, with O₂ given off, were compared with measured ones, at 298 K and with r²SCAN's harmonic modes. HSE06's were 8% too low (0.39 eV for each N; a root mean square), which misses our bar of 0.2 eV, DD-PBE0's 8%, r²SCAN's 6% and HISS's 3%. HSE06's changes between metals were off by 22% of the measured changes, within our bar of 50%. In crystalline ZnO, the (0/−1) level's depth under the conduction edge was compared with a measured optical threshold. HSE06's was 45% too shallow (0.95 eV), which misses our bar of 0.3 eV, r²SCAN's 72%, DD-PBE0's 30% and HISS's 27%, though a threshold can overstate a level's depth. There HSE06 puts most of the neutral form's hole on N, as is observed. The level's change between oxides is unchecked. HSE06's gap of amorphous InGaZnO₄ is 21% under measured ones, and DD-PBE0's and HISS's are 8 to 9% over.", "cell": {"atoms": "In18 Ga18 Zn36 O90", "side_Å": 12.61, "film's_density_g/cm³": 5.67}, "site": "cell 3, site 120 (InZn3), an O that was chosen at random, apart from its cell's others, though its defect then led to a lower form of the cell", "that_O_in_the_perfect_film": {"its_metals_(and_how_many_O_each_has)": "Zn at 1.96 Å (4 O), Zn at 1.97 Å (4 O), Zn at 2.12 Å (4 O), In at 2.17 Å (6 O)", "Bader_charge_e": -1.29, "electron's_potential_energy_over_the_mean_at_O_eV": 0.05, "atoms_within_3.5_Å_of_it_xyz": "O 0.00 0.00 0.00; Zn -0.93 1.70 -0.33; Zn -0.40 -1.29 -1.43; Zn 2.04 -0.35 -0.43; In 0.45 -0.77 1.98; O 2.49 -0.38 1.42; O 1.72 -1.90 -1.61; O 2.30 1.06 -1.71; O 1.70 2.34 1.05; O -1.45 -1.84 2.10; O 0.99 -2.91 0.76; O -1.75 -2.52 -0.86; Ga 1.92 2.60 -0.76; O 0.22 3.11 -1.20; O -2.50 1.66 -1.48; O -1.43 2.85 1.22; O -0.21 -0.82 -3.31"}, "cell's_gap_eV": {"r²SCAN": 1.27, "HSE06": 2.39, "DD-PBE0": 3.38, "HISS": 3.33, "HSE06, relaxed": 2.45}, "calculated_static_permittivity_in_the_correction": 11.5, "charges": [{"charge": "+1", "starting_structures": "33, of which 3 shared their charge with a band, or had no bond to hold it", "it_is": "N bonded to an O", "bonds": ["O–N at 1.564 Å"], "its_anions": [{"atom": "O", "its_metals_(and_how_many_O_each_has)": "Ga at 1.91 Å (4 O), Ga at 2.01 Å (5 O), Zn at 2.26 Å (4 O)", "Bader_charge_e": -0.95}, {"atom": "N", "its_metals_(and_how_many_O_each_has)": "Zn at 1.94 Å (2 O), Zn at 2.01 Å (3 O), In at 2.18 Å (5 O)", "Bader_charge_e": -0.83}], "from_the_chosen_site_Å": 1.76, "film's_change": {"furthest_move": "Zn by 1.07 Å", "move_over_0.5_Å": "4 Zn, 1 Ga and 3 O", "bonds_broken": "3 Zn–O", "bonds_made": "2 Ga–O and 3 Zn–O"}, "atoms_within_3.5_Å_xyz": "O 0.47 0.59 0.19; N -0.47 -0.59 -0.19; Zn -1.89 0.65 -0.89; Ga 0.87 1.31 -1.54; Zn 0.59 -1.66 -1.42; In -0.28 -2.01 1.46; Ga 2.10 0.50 1.38; O 1.83 -1.42 1.11; Zn -0.43 2.33 1.33; O -0.77 1.91 -1.96; O 1.31 -0.21 -2.52; O -2.17 1.77 0.72; O -0.46 -0.51 2.90; O 1.42 2.41 2.06", "its_own_atoms'_wavenumbers_cm⁻¹": [691, 626, 574, 519, 379, 330], "formation_energy_eV": {"r²SCAN": 5.85, "HSE06": 6.2, "DD-PBE0": 6.69, "HISS": 7.03, "HSE06, relaxed": 6.21}, "of_which_the_images'_correction_in_r²SCAN_eV": 0.09, "to_add_for_a_free_energy_eV": {"against": "1 bar of N₂ and 0.2 bar of O₂"}}, {"charge": "0", "starting_structures": "8, of which 1 shared their charge with a band, or had no bond to hold it", "its_anions": [{"atom": "N", "its_metals_(and_how_many_O_each_has)": "Zn at 1.95 Å (3 O), Zn at 1.95 Å (3 O), In at 2.20 Å (5 O), Zn at 2.38 Å (3 O)", "Bader_charge_e": -1.15, "spin": 0.74}], "atoms_with_at_least_0.1_of_the_hole's_spin": [{"atom": "N", "its_metals_(and_how_many_O_each_has)": "Zn at 1.95 Å (3 O), Zn at 1.95 Å (3 O), In at 2.20 Å (5 O), Zn at 2.38 Å (3 O)", "Bader_charge_e": -1.15, "spin": 0.74, "is_the_defect's_own_atom": true}], "from_the_chosen_site_Å": 0.16, "film's_change": {"furthest_move": "Zn by 0.38 Å", "bonds_made": "1 Zn–O"}, "atoms_within_3.5_Å_xyz": "N 0.00 0.00 0.00; Zn -0.23 -1.28 -1.45; Zn -0.87 1.71 -0.36; In 0.59 -0.76 1.98; Zn 2.28 -0.51 -0.46; O 2.65 -0.41 1.39; O 2.39 0.97 -1.69; O -1.31 -1.88 2.08; O 1.81 2.28 1.05; O -1.59 -2.54 -0.91; O 1.92 -1.98 -1.65; O 1.16 -2.97 0.72; Ga 2.02 2.52 -0.76; O 0.34 3.08 -1.21; O -1.32 2.87 1.22; O -2.46 1.87 -1.52; O -0.06 -0.91 -3.35", "formation_energy_eV": {"r²SCAN": 4.42, "HSE06": 4.54, "DD-PBE0": 4.56, "HISS": 4.65, "HSE06, relaxed": 4.54}}, {"charge": "−1", "starting_structures": "24", "it_is": "a nitride ion", "its_anions": [{"atom": "N", "its_metals_(and_how_many_O_each_has)": "Zn at 1.88 Å (2 O), Zn at 1.92 Å (3 O), Zn at 2.02 Å (3 O), In at 2.14 Å (4 O)", "Bader_charge_e": -1.51}], "from_the_chosen_site_Å": 0.09, "film's_change": {"furthest_move": "O by 0.45 Å", "bonds_broken": "1 Zn–O", "bonds_made": "1 Zn–O"}, "atoms_within_3.5_Å_xyz": "N 0.00 0.00 0.00; Zn -0.69 -1.11 -1.35; Zn -0.91 1.66 -0.29; Zn 1.91 -0.48 -0.47; In 0.46 -0.73 1.96; O 2.55 -0.42 1.40; O 2.36 1.00 -1.70; O 1.75 2.33 1.09; O -1.42 -1.95 2.12; Ga 1.94 2.49 -0.72; O 1.07 -3.01 0.70; O -1.77 -2.62 -0.88; O 0.27 3.12 -1.14; O -0.20 -0.96 -3.24; O 2.21 -2.00 -1.67; O -1.41 2.86 1.24; Zn 1.12 0.57 -3.24; O -2.54 1.86 -1.48", "its_own_atoms'_wavenumbers_cm⁻¹": [635, 610, 413], "highest_filled_Kohn–Sham_level,_where_it's_over_the_valence_edge_and_lies_at_the_defect,_from_the_conduction_edge_eV": {"r²SCAN": -0.53, "HSE06": -1.47, "DD-PBE0": -2.42, "HISS": -2.22, "HSE06, relaxed": -1.52}, "formation_energy_eV": {"r²SCAN": 3.99, "HSE06": 3.78, "DD-PBE0": 3.4, "HISS": 3.62, "HSE06, relaxed": 3.74}, "of_which_the_images'_correction_in_r²SCAN_eV": 0.12, "to_add_for_a_free_energy_eV": {"against": "1 bar of N₂ and 0.2 bar of O₂"}}], "between_the_charges'_forms_in_r²SCAN_Å": {"+1 and 0": 1.8, "+1 and −1": 1.8, "0 and −1": 0.1}, "levels_from_the_conduction_edge_eV": {"(+1/−1)": {"r²SCAN": -0.93, "HSE06": -1.21, "DD-PBE0": -1.65, "HISS": -1.7, "HSE06, relaxed": -1.23}, "(+1/0)": {"r²SCAN": -1.43, "HSE06": -1.65, "DD-PBE0": -2.14, "HISS": -2.38, "HSE06, relaxed": -1.68}, "(0/−1)": {"r²SCAN": -0.43, "HSE06": -0.76, "DD-PBE0": -1.16, "HISS": -1.03, "HSE06, relaxed": -0.79}}, "those_levels_over_the_valence_edge_eV": {"(+1/−1)": {"r²SCAN": 0.35, "HSE06": 1.18, "DD-PBE0": 1.73, "HISS": 1.62, "HSE06, relaxed": 1.21}, "(+1/0)": {"r²SCAN": -0.15, "HSE06": 0.74, "DD-PBE0": 1.24, "HISS": 0.95, "HSE06, relaxed": 0.77}, "(0/−1)": {"r²SCAN": 0.85, "HSE06": 1.63, "DD-PBE0": 2.22, "HISS": 2.3, "HSE06, relaxed": 1.66}}, "correlation_energy_U,_the_second_electron's_level_less_the_first's_eV": {"r²SCAN": 1.0, "HSE06": 0.89, "DD-PBE0": 0.98, "HISS": 1.35, "HSE06, relaxed": 0.89}, "stablest_of_these_charges_at_the_conduction_edge,_before_any_hop": {"r²SCAN": "−1", "HSE06": "−1", "DD-PBE0": "−1", "HISS": "−1", "HSE06, relaxed": "−1"}, "those_methods_agree_on_it": true, "notes": ["Adding this defect and undoing it lowered the cell by 0.31 eV in r²SCAN, so the search began again from the lower cell, in which the chosen O may have moved, and all values are counted from that.", "In r²SCAN the level (+1/0) is under the valence edge, so that charge's holes would rather be in the band."], "note_on_the_runs": "A run of rough relaxations has up to four, with the time of all and the steps of the longest.", "run_times": ["rough r²SCAN relaxations of a search, in our DFT code, 89 runs (162 atoms): 58 to 2,748 s each on 4 vCPUs (AMD EPYC, Intel Xeon).", "relaxations with a learned potential, and not DFT, 6 runs (162 atoms): 4 to 6 s each on one shared H100.", "r²SCAN relaxation and single point, in our DFT code, 6 runs (162 atoms): 143 to 537 s each on 8 vCPUs (AMD EPYC, Intel Xeon).", "single points in HSE06, DD-PBE0, HISS, with the search for lower states, in our DFT code, 4 runs (162 atoms): 879 to 3,443 s each on 16 vCPUs (AMD EPYC, Intel Xeon).", "HSE06 relaxation and single point, in our DFT code, 4 runs (162 atoms): 435 to 1,427 s each on 16 vCPUs (AMD EPYC, Intel Xeon).", "r²SCAN force constants by finite differences, in our DFT code, 3 runs (162 atoms): 148 to 308 s each on 8 vCPUs (AMD EPYC, Intel Xeon).", "the molecule N₂ in each method, with its modes, in our DFT code (2 atoms): 185 s on 8 vCPUs (Intel Xeon).", "the molecule O₂ in each method, in our DFT code (2 atoms): 54 s on one H200.", "rough r²SCAN relaxations of a search, in our DFT code (162 atoms): 47 s on 8 vCPUs (AMD EPYC).", "single points in r²SCAN, HSE06, DD-PBE0, HISS, with the search for lower states, in our DFT code (162 atoms): 3,444 s on 32 vCPUs (Intel Xeon).", "single points in HSE06, with the search for lower states, in our DFT code (162 atoms): 43 s on one H100."]}